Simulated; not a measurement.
{"material": "amorphous TiO₂", "defect": "N in place of O", "method": "These results are calculated by density functional theory, in the hybrid HSE06 unless a key names another functional. The film is modelled by 6 periodic cells, with no surface, which were chosen from 8 for a low energy and a wide gap. First the learned potential PET-MAD-S 1.6 quenched them from the melt at about 50 K/ps, with springs to keep hot anions from pairing. r²SCAN then aged each by keeping whichever of over 100 local disturbances lowered it, and r²SCAN+rVV10 relaxed it to zero stress. Plain r²SCAN then relaxed its atoms once more. Each site is a random O atom of a cell. The film only relaxes about the defect, and isn't melted or annealed with it, so an impurity that was there during growth may be bonded otherwise. Our plane-wave PAW DFT code relaxed each charge at fixed volume and spin, first in r²SCAN (500 eV) from distorted starts and from the neighbouring charges' structures, and then in HSE06 (450 eV) from the best of those, at Γ. Spin–orbit coupling and zero-point motion are left out. Charged cells have Kumagai and Oba's correction, and vertical levels that of Gake et al., both in our own code, with the film's dielectric constants from perturbation theory in r²SCAN, at Γ in one to three of its cells.", "known_error": "In our tests, mostly on vacancies, H and main-group guests in oxides and nitrides, a site's thermodynamic level in HSE06 moved by 0.05 eV in VASP at the same structures (root mean square), by 0.2 in a cell four times as large, and by 0.2 with 60% more starts, which moved a mean of six sites by 0.1. Most hardly moved, and a few by 1 eV or more. Those starts moved HSE06's vertical levels by 0.4 eV, and formation energies in both HSE06 and r²SCAN by 0.2, apart from two sites in Si₃N₄. Where we compared them, HSE06's gaps of such cells lay from about 1.5 eV under measured ones (SiO₂ and AlN) to about 1 over (Nb₂O₅), so whether a level near an edge is in a real film's gap isn't settled.", "check_against_measurements": "In HSE06, eleven vertical levels in amorphous oxides were 0.9 eV from measured absorption, photoemission and detrapping energies (root mean square), which misses our bar of 0.6, though an absorption also has the attraction that these leave out. The error in a change was 1.2 eV, against 2.1 for predicting none. HSE06's thermodynamic levels in two silicate glasses failed against redox potentials in melts: under 80% of pairs were in order, and changes were worse than predicting none. A melt compensates each charge and these cells don't, and the errors follow the defect's charge, by about 1 eV for each unit.", "definitions": "A level is the Fermi level at which two relaxed charges are equal in energy, whatever barrier lies between them. A vertical level keeps the atoms of its first charge, and has no attraction between electron and hole. Each method's edges are its own highest filled and lowest empty levels of the same cell with nothing added. They can be tail states, and they and the film's own traps can lie on the miscoordinated atoms that a fast quench leaves. U is the level at which a charge gains an electron less that at which it loses one. It is given only at sites where every carrier is on or beside the defect, so its mean needn't be the difference of the mean levels. A carrier counts as spread if under about half of it lies in a sphere of 15 atoms' volume. So small a cell can't hold a shallow, hydrogen-like state. A state with no unpaired electron is spin-restricted. Each method has its own state of each charge, which is the lowest that it found, except that one with a spread carrier has to be 0.7 eV lower to count, and one with a carrier trapped elsewhere 0.5 eV. Charges that weren't tried can be lower, as the film itself can trap further carriers. A bond is any contact within 0.45 Å of the covalent radii's sum that no third atom bridges at over 80°. Formation energies have the Fermi level at the method's own valence edge, and exchange atoms with N₂ molecules and O₂ molecules. They leave out what the glass itself gained, where undoing the defect shows a gain. An atom's spin or share is that in its Voronoi cell.", "charges_tried": ["+1", "0", "−1"], "site": "3 of 6", "place_angstrom": [1.34, 7.93, 8.83], "bonds_of_the_O_that_was_there_in_r2scan": "Ti at 1.78, Ti at 1.86 Å", "the_host_cells_atoms_by_number_of_bonds_in_r2scan": {"O": {"2": 15, "3": 51, "4": 6}, "Ti": {"5": 11, "6": 23, "7": 2}}, "structure_before_relaxing_made_from_the_r2scan_host": {"lattice_angstrom": [[10.487, 0.106, 0.014], [0.114, 10.981, 0.241], [0.017, 0.239, 10.713]], "positions_angstrom": {"O1": [6.76, 10.45, 10.22], "O2": [5.53, 4.83, 2.28], "O3": [4.77, 5.55, 10.15], "O4": [4.25, 8.07, 8.54], "O5": [6.57, 1.28, 1.33], "O6": [2.35, 3.66, 6.35], "O7": [2.44, 10.53, 4.53], "O8": [7.01, 5.62, 9.1], "O9": [0.89, 9.74, 0.11], "O10": [2.96, 9.18, 2.09], "O11": [5.14, 6.14, 7.32], "O12": [2.54, 11.28, 7.85], "O13": [1.26, 11.02, 2.43], "O14": [10.51, 5.24, 1.99], "O15": [5.25, 8.4, 5.93], "O16": [8.03, 5.24, 6.68], "O17": [10.33, 3.77, 10.89], "O18": [1.51, 1.32, -0.18], "O19": [10.34, 4.93, 7.31], "O20": [3.52, 6.74, 1.22], "O21": [10.3, 7.32, 6.8], "O22": [0.78, 2.41, 7.95], "O23": [7.03, 9.34, 4.1], "O24": [3.74, 6.77, 4.85], "O25": [6.07, 3.58, 7.82], "O26": [4.7, 3.18, 0.64], "O27": [0.74, 2.7, 3.22], "O28": [9.84, 6.08, 9.46], "O29": [2.83, 9.12, 6.83], "O30": [0.33, 7.08, 0.6], "O31": [8.21, 10.33, 1.95], "O32": [8.21, 3.77, 2.57], "O33": [4.35, 1.87, 6.59], "O34": [9.52, 1.55, 1.7], "O35": [2.28, 6.34, 6.64], "O36": [9.49, 0.78, 10.05], "O37": [1.32, 7.17, 3.48], "O38": [3.7, 0.89, 0.93], "O39": [1.83, 5.41, 9.43], "O40": [3.73, 10.24, 10.18], "O41": [3.15, 4.97, 3.31], "O42": [10.23, 10.97, 6.58], "O43": [1.46, 1.49, 5.5], "O44": [0.58, 9.13, 5.17], "O45": [6.75, 1.93, 5.93], "O46": [3.51, 2.12, 3.72], "O47": [2.32, 4.02, 0.86], "O48": [6.95, 8.31, 8.52], "O49": [8.75, 9.08, 10.48], "O50": [0.47, 4.95, 4.96], "O51": [6.54, 6.06, 4.81], "O52": [5.69, 9.83, 1.75], "O53": [7.14, 3.56, 0.11], "O54": [5.52, 7.39, 3.0], "O55": [8.14, 7.61, 2.1], "O56": [5.59, 1.83, 9.49], "O57": [9.43, 2.62, 5.8], "O58": [5.1, 4.12, 5.14], "O59": [5.49, 11.17, 4.68], "O60": [5.88, 7.73, 0.26], "O61": [5.42, 10.62, 7.65], "O62": [3.34, 3.02, 9.01], "O63": [6.24, 2.22, 3.41], "O64": [7.73, 0.83, 7.91], "O65": [9.6, 9.26, 8.29], "O66": [8.37, 7.79, 5.57], "O67": [8.86, 3.25, 8.81], "O68": [8.22, 0.63, 4.18], "O69": [10.38, 9.05, 2.5], "O70": [9.11, 6.4, 3.88], "O71": [7.87, 10.01, 6.6], "Ti72": [10.1, 7.09, 2.41], "Ti73": [6.88, 0.27, 3.06], "Ti74": [0.61, 5.41, 10.81], "Ti75": [2.98, 2.71, 10.76], "Ti76": [8.49, 1.1, 5.98], "Ti77": [5.48, 0.38, 0.22], "Ti78": [4.95, 5.67, 3.89], "Ti79": [7.42, 7.51, 3.91], "Ti80": [9.43, 6.11, 5.74], "Ti81": [3.8, 7.49, 6.71], "Ti82": [4.58, 8.16, 1.65], "Ti83": [1.9, 1.37, 3.67], "Ti84": [1.07, 6.27, 8.04], "Ti85": [3.83, 9.94, 8.34], "Ti86": [7.85, 9.9, 8.75], "Ti87": [0.51, 3.39, 6.18], "Ti88": [2.47, 10.56, 0.81], "Ti89": [1.44, 9.22, 3.44], "Ti90": [6.04, 1.59, 7.64], "Ti91": [1.59, 10.61, 6.23], "Ti92": [5.01, 2.14, 4.78], "Ti93": [0.11, 8.61, 9.93], "Ti94": [6.15, 4.94, 6.49], "Ti95": [5.8, 7.1, 9.22], "Ti96": [2.7, 2.28, 7.46], "Ti97": [3.92, 4.97, 1.14], "Ti98": [9.79, -0.08, 1.13], "Ti99": [6.17, 9.84, 5.77], "Ti100": [9.58, 9.05, 6.4], "Ti101": [9.91, 3.35, 2.09], "Ti102": [5.78, 3.96, 9.72], "Ti103": [6.61, 3.27, 1.87], "Ti104": [2.11, 5.84, 4.5], "Ti105": [8.69, 4.97, 8.52], "Ti106": [7.34, 8.94, 0.95], "Ti107": [10.29, 2.3, 9.58], "N108": [1.34, 7.93, 8.83]}}, "gap_in_hse06_ev": 4.27, "gap_in_r2scan_ev": 3.01, "levels": [{"charges": "+1/0", "above_valence_edge_in_hse06_ev": 3.23, "below_conduction_edge_in_hse06_ev": 1.04, "above_valence_edge_in_r2scan_ev": 2.3}, {"charges": "0/−1", "above_valence_edge_in_hse06_ev": 2.22, "below_conduction_edge_in_hse06_ev": 2.05, "above_valence_edge_in_r2scan_ev": 1.49}, {"charges": "+1/−1", "above_valence_edge_in_hse06_ev": 2.72, "below_conduction_edge_in_hse06_ev": 1.54, "above_valence_edge_in_r2scan_ev": 1.9}], "vertical_levels": [{"from_charge": "0", "to_charge": "+1", "above_valence_edge_in_hse06_ev": 0.5, "below_conduction_edge_in_hse06_ev": 3.77}, {"from_charge": "0", "to_charge": "−1", "above_valence_edge_in_hse06_ev": 3.48, "below_conduction_edge_in_hse06_ev": 0.78}, {"from_charge": "−1", "to_charge": "0", "above_valence_edge_in_hse06_ev": 0.93, "below_conduction_edge_in_hse06_ev": 3.33}], "u_by_charge_in_hse06_ev": {"0": -1.01}, "states_in_hse06": [{"charge": "+1", "unpaired_electrons": 0, "carriers": "on or beside the defect", "lowest_of_the_charges_tried_at_fermi_levels": "below 2.72 eV", "formation_energy_in_hse06_ev": 1.92, "formation_energy_in_r2scan_ev": 2.76, "correction_included_in_hse06_ev": 0.05, "bonds_of_the_added_N": "O at 1.40, Ti at 1.91, Ti at 1.91 Å", "new_bonds_between_anions": ["O39–N108 at 1.40 Å"], "unpaired_electrons_tried_in_either_method": [0, 2], "starts": {"HSE06": 1, "r²SCAN": 11}, "largest_force_ev_per_angstrom": 0.017, "relaxed_positions_of_atoms_that_moved_over_0.15_angstrom": {"O6": [2.11, 3.64, 6.4], "O17": [10.37, 3.71, 11.06], "O18": [1.53, 1.32, 0.01], "O19": [10.26, 4.8, 7.07], "O22": [0.8, 2.21, 8.24], "O27": [0.63, 2.76, 3.61], "O28": [10.06, 5.61, 9.38], "O29": [2.75, 9.03, 6.92], "O30": [0.06, 7.02, 0.57], "O34": [9.59, 1.55, 1.89], "O36": [9.5, 0.74, 10.21], "O38": [3.79, 0.87, 0.8], "O39": [1.89, 6.35, 9.58], "O47": [2.34, 4.18, 0.53], "O50": [0.45, 5.07, 4.81], "Ti84": [0.99, 6.04, 7.87], "Ti87": [0.5, 3.32, 5.59], "Ti96": [2.49, 2.2, 7.43], "Ti97": [4.0, 5.05, 0.94], "Ti105": [8.73, 4.8, 8.38], "Ti107": [10.27, 2.27, 9.73], "N108": [1.31, 7.51, 9.04]}}, {"charge": "0", "unpaired_electrons": 1, "carriers": "on or beside the defect", "formation_energy_in_hse06_ev": 5.15, "formation_energy_in_r2scan_ev": 5.06, "bonds_of_the_added_N": "Ti at 1.87, Ti at 1.91 Å", "atoms_with_most_spin": [{"atom": "N108", "spin": 0.85}], "unpaired_electrons_tried_in_either_method": [1], "starts": {"HSE06": 1, "r²SCAN": 10}, "largest_force_ev_per_angstrom": 0.038, "relaxed_positions_of_atoms_that_moved_over_0.15_angstrom": {"O39": [1.89, 5.64, 9.51]}}, {"charge": "−1", "unpaired_electrons": 0, "lowest_of_the_charges_tried_at_fermi_levels": "above 2.72 eV", "formation_energy_in_hse06_ev": 7.37, "formation_energy_in_r2scan_ev": 6.55, "correction_included_in_hse06_ev": 0.04, "bonds_of_the_added_N": "Ti at 1.76, Ti at 1.79 Å", "unpaired_electrons_tried_in_either_method": [0, 2], "starts": {"HSE06": 1, "r²SCAN": 9}, "largest_force_ev_per_angstrom": 0.009, "relaxed_positions_of_atoms_that_moved_over_0.15_angstrom": {"O41": [3.12, 4.94, 3.49]}}]}